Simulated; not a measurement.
{"formula": "FeCuSn4", "space_group": "I4/mcm", "property": "Bader charges", "method": {"name": "r²SCAN, with Bader's analysis of the density", "program": "our DFT code", "known_error": "In our tests on over 100 crystals, our DFT code's and VASP's mean charges of an element differed by 0.01 e in the median, and by about 0.3 e at most, in perchlorates, where our DFT code's match a calculation with all the electrons."}, "notes": ["A Bader charge is not an oxidation state: in a salt it's usually smaller, and in an alloy it also counts how the atoms share the space.", "Our own script averages the atoms' charges, and gives any maximum of the density on a bond between two like atoms of a non-metal or metalloid to those atoms.", "Electrons between the atoms, as in an electride, count as an atom's unless the density has a maximum there.", "The values leave out spin–orbit coupling.", "The remaining notes are on the crystal's structure and ground state.", "r²SCAN puts the magnetic metals Cr, Fe and Co too low in energy beside many of their compounds, so one that has been made can seem unstable, most of all where that element is among its competing phases. r²SCAN puts grey tin, the reference for Sn, about 0.1 eV per atom too far below white tin, the metal (against the real difference in Mehl et al., arXiv:2010.07168). So a metal's formation energy can be about 0.1 eV too high for each Sn atom, as our fit to measured intermetallics also finds, with a wide scatter. That changes its energy above the hull only where elemental Sn is a competing phase.", "r²SCAN can give a metal moments that are too large, or that the real one lacks, and can choose the wrong order."], "structure": {"cell": {"a": 6.546, "c": 11.291}, "sites": [["Fe", "4a", 0, 0, 0.25], ["Cu", "4c", 0, 0, 0], ["Sn", "16l", 0.162, 0.662, 0.1339]], "relaxed_in": "r²SCAN", "starting_structure": "a calculated one from the Alexandria database"}, "values": {"mean_charges_e": {"Fe": -0.05, "Cu": -0.11, "Sn": 0.04}, "mean_basin_volumes_Å3": {"Fe": 14.0, "Cu": 15.0, "Sn": 23.0}}, "ground_state": {"method": "r²SCAN", "program": "our DFT code", "energy_above_hull_meV_per_atom": 185, "magnetic_order": "antiferromagnetic"}, "run_times": {"this_property": ["Our DFT code, r²SCAN single point with Bader charges (24 atoms, 192 k-points, spin-polarised): 98 s on 16 vCPUs (Intel Xeon)."]}}